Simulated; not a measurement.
{"defect": "a vacancy of O", "passivant": "F", "place": "0.0 Å into the amorphous SiO₂ from interface 1, relaxed Si₀.₅Ge₀.₅(001) under SiO₂", "stack": "SiO₂ on relaxed Si₀.₅Ge₀.₅(001)", "series": ["the passivants of one O vacancy (at O143, a vacancy of O) in a stack of SiO₂ on relaxed Si₀.₅Ge₀.₅(001), by the passivant", "F, at the vacancy that O143 leaves in a stack of SiO₂ on relaxed Si₀.₇₅Ge₀.₂₅(001), and in stacks of the same bonding, by the channel's share of Ge"], "model": "The clean cell has 212 atoms and is 11.1 × 11.1 Å in the plane. It repeats 18 Å of Si₀.₅Ge₀.₅ and 12 Å of amorphous SiO₂, with no vacuum. In the plane the Si₀.₅Ge₀.₅ has r²SCAN's lattice constant (a = 5.550 Å). The alloy is ordered, but its atoms that bond to the film's anions are all Si, and those that bear H are Ge. Its band edges are those of a 16-atom cell, which in r²SCAN lay within 0.06 eV (about 10% of the gap) of the mean of six random 64-atom ones. The film is one small, fully bonded network of about 2.2 g/cm³, which stands in for the glass. The channel's atoms with one, two and three bonds to O number 5, 2 and 1 at interface 1, and 4, 3 and 2 at interface 2. The cell is one of 48 networks that were annealed by switching bonds under a model of springs, with four H atoms on chosen sorts of site. The learned potential PET-MAD relaxed the lowest, and r²SCAN chose among eight for a low energy, a clean gap, a small field in the channel and a usual density. The cell was aged until 47 anneals and pushes with PET-MAD proposed nothing that r²SCAN put 0.01 eV lower. r²SCAN then relaxed its atoms and its period. A real interface has many local structures, and this is only one.", "method": "Plane-wave PAW DFT in our DFT code, with waves that fade out about a cutoff of 510 eV and end at 561, the one k-point (¼, ¼, ¼) and 0.01 eV of Gaussian smearing. The meta-GGA r²SCAN and the screened hybrid HSE06 each relaxed all the atoms, at a fixed lattice. The learned potential PET-MAD, which knows no charge, relaxed 48 starts of the bare defect and 50 with the passivant, and proposed their forms. Rough neutral single points, and then the relaxed states' orbitals, suggested which charges could be stable with the Fermi level between about -1.6 and 2.5 eV on HSE06's scale below. No charge past ±4 was tried, nor past ±2 in a cell that differs from the clean one only by an O atom or an added H. r²SCAN relaxed the likeliest forms, and any that were built by rule, with the charge +2, +1, 0, −1 or −2 when bare and +1, 0 or −1 with the passivant. In each charge that the bare defect or the passivated one held, it also relaxed any new form among the lowest two that another learned potential found from those forms and 32 or more distortions. For the bare and the passivated defect that search had two rounds, whose starts and forms are counted together, repeats included. The second had more and other distortions, and handed up to twice as many forms to r²SCAN. HSE06 relaxed the lowest of them, and further starts. Each charge's lowest state was then solved again with a free spin and a search for lower electronic states. A charge counts only if it stays at the defect, and its periodic images are removed by this study's own solution of Komsa and Pasquarello's model for layered dielectrics. The single points are only of the charges that HSE06 holds. So small a cell can't show a shallow level. A layer's band edges are calculated apart, in the same functional on a k-mesh, and lined up by the potential at its inner atoms. They are the bulk material's, and lack a thin layer's confinement, though a monolayer's are those of the lone sheet. A crystal's have r²SCAN's shift from spin–orbit coupling, which nothing else has, and a glass's lie in the tails of its bands. No energy has vibrations or temperature.", "known_errors": "Against 10 measured activation energies of H₂'s reaction with dangling bonds and of the H's loss, with zero-point terms, HSE06 was 0.35 eV off on average (16% of their size). That missed our marks, but beat predicting no change between like cases. The others' mean misses were: HISS 0.36 eV (17%), r²SCAN 0.39 eV (18%). At the Si and Ge of a channel, its barriers counted from H₂ in the gas were on average 0.33 eV too low (21%), and its energies to free an H atom 0.48 eV too high (18%). Some of the measured barriers count from H₂ dissolved in the oxide, which could move that first error by 0.1 eV (6%) either way. Those are all in Si, SiGe, SiC or SiO₂, and no other material's, passivant's or step's energy was checked. r²SCAN's anharmonic X–H stretches were on average 2.6% from 12 measured ones, some of them on free surfaces. That failed our check, as it did no better between like cases than predicting no change. Against 10 measured levels of dangling bonds at Si and SiC under SiO₂, HSE06 was 0.58 eV off on average (28% of the gap). That failed our check, as it did no better between like cases than predicting no change. On Si its +1/0 levels were on average 0.31 eV too low (28%), and its 0/−1 levels 0.13 eV too high (12%). On SiC those of a C adatom over a second-layer C, which may not be the measured centre, were 2.01 eV too high (62%). Against 46 measured levels of main-group defects in bulk crystals, placed in the middle of such stacks' channels, HSE06 gave a value for 43, and was 0.13 eV off on average (7% of the gap). That missed our marks, but beat predicting no change between like cases. Against 24 measured levels of transition metals placed likewise, HSE06 was 0.18 eV off on average (13% of the gap). That passed our check. Against 9 measured levels in insulators, which are less surely assigned, HSE06 gave a value for 7, and was 0.54 eV off on average (8% of the insulator's calculated gap), mostly too low. That missed our marks, but beat predicting no change between like cases. Against 36 measured valence offsets at insulators, HSE06 was 0.73 eV off on average (36% of their size), mostly too low. That missed our marks, but beat predicting no change between like cases. HSE06's isotropic hyperfine couplings were a median of 22% from 9 measured ones. That missed our marks, but beat predicting no change between like cases. This stack's HSE06 barrier for electrons from Si₀.₅Ge₀.₅ into amorphous SiO₂, as a mean over its interfaces, is 0.82 eV (27%) under one laboratory's measurement. A 4×4 k-mesh moved r²SCAN's formation energies of seven defects by up to 0.03 eV (about 1%) in a stack on Si that is 12 Å wide, and a Si vacancy's by 0.18 eV (about 5%) in one of 11 Å. The search for forms had one round unless the method says two, and it can miss a lower one, above all in a glass. After one round, a harder search put some charge over 0.1 eV lower in r²SCAN in 18 of 70 random defects, by 0.55 eV on average (19% of those formation energies) and up to 1.3. After two, a third round did so in 8 of 50 others, by 0.47 eV on average (23% of those formation energies) and up to 1.0. A state with fewer than two unpaired electrons had our DFT code's light search for lower electronic states, and its standard one lowered none of 180 such states. In 139 defects, VASP's r²SCAN levels on the same structures differed by 0.02 eV on average (0.8% of the first layer's HSE06 gap). In 73 cases drawn at random, a wider search from another seed found a passivated form over 0.1 eV lower in r²SCAN for 21, by up to 3.44 eV (74% of its binding energy). In 69 cases, VASP's r²SCAN binding energy on the same structures differed by 0.03 eV on average (0.5%).", "notes": ["The lone interstitial: In HSE06's charge +1 it brings the new bonds Si53–F213 and Si62–F213. In HSE06's charge −1 it brings the new bond Si53–F213.", "Bare: The defect may have further levels in its own layer's wider gap, since a charge whose orbital lies in the bands of Si₀.₅Ge₀.₅ can't be kept on it here.", "Bare: At a level outside the gap of Si₀.₅Ge₀.₅, one of the two charges would in time give its carrier to those bands. It stays at the defect here, since this thin cell's gap is wider or its own atoms hold it.", "With the passivant: The defect may have further levels in its own layer's wider gap, since a charge whose orbital lies in the bands of Si₀.₅Ge₀.₅ can't be kept on it here.", "With the passivant: In charge 0 it lies 1.1 Å into the amorphous SiO₂ from interface 1, relaxed Si₀.₅Ge₀.₅(001) under SiO₂.", "With the passivant: In charge −1 it lies 1.1 Å into the amorphous SiO₂ from interface 1, relaxed Si₀.₅Ge₀.₅(001) under SiO₂."], "conventions": "Edges, levels and orbitals count from each functional's own valence edge of Si₀.₅Ge₀.₅, where that layer comes nearest to the bare defect, though a lone interstitial inside that layer counts from the edge at its own place. A built-in field makes that edge vary with depth, which moves any energy that changes the charge. A binding energy is what it takes to remove the passivant, and a reaction energy is negative where passivation gives energy off. An energy at an edge or at mid-gap has the Fermi level there in Si₀.₅Ge₀.₅, and each defect in its lowest held charge. Atoms keep their numbers in the clean stack, added ones follow those, and z runs across the layers. Each near atom is at its periodic image nearest the defect, so a bond may cross the cell's edge. An IAO charge is an atom's charge in our DFT code's intrinsic atomic orbitals.", "band_edges_eV": {"HSE06": {"Si₀.₅Ge₀.₅": {"valence": 0.0, "conduction": 0.93}, "amorphous SiO₂": {"valence": -4.28, "conduction": 3.2}}, "HISS": {"Si₀.₅Ge₀.₅": {"valence": 0.0, "conduction": 1.18}, "amorphous SiO₂": {"valence": -4.83, "conduction": 3.71}}, "TASK": {"Si₀.₅Ge₀.₅": {"valence": 0.0, "conduction": 0.9}, "amorphous SiO₂": {"valence": -4.03, "conduction": 4.47}}, "r²SCAN": {"Si₀.₅Ge₀.₅": {"valence": 0.0, "conduction": 0.6}, "amorphous SiO₂": {"valence": -3.65, "conduction": 2.71}}, "G₀W₀ from HSE06, in the bulk crystal, on HSE06's scale, with no like correction to the defect's levels": {"known_error": "G₀W₀'s edges aren't shown to be better than the hybrids'. It has no vertex terms or vibrations, its gap of Si is 1.41 eV, or 26% over the 1.12 measured at room temperature, and a start from r²SCAN made seven crystals' gaps 6 to 15% narrower.", "Si₀.₅Ge₀.₅": {"valence": -0.55, "conduction": 0.62}}}, "binding_energy_eV": {"against a free F atom": {"with both in charge 0": {"HSE06": 3.65, "HISS": 3.76, "r²SCAN": 3.92}, "with both in charge −1": {"HSE06": 6.54, "HISS": 6.76, "r²SCAN": 6.71}, "at the valence edge": {"HSE06": 4.17, "HISS": 4.47, "r²SCAN": 4.18}, "at mid-gap": {"HSE06": 3.71, "HISS": 3.88, "r²SCAN": 3.92}, "at the conduction edge": {"HSE06": 4.09, "HISS": 4.16, "r²SCAN": 4.21}}, "against interstitial F, as found at one place 8.8 Å into the Si₀.₅Ge₀.₅": {"at the valence edge, where HSE06 gives that the charge +1": {"HSE06": 1.06, "r²SCAN": 1.05}, "at mid-gap, where HSE06 gives that the charge +1": {"HSE06": 1.06, "r²SCAN": 1.01}, "at the conduction edge, where HSE06 gives that the charge −1": {"HSE06": 1.03, "r²SCAN": 1.0}}}, "reaction_energy_at_mid-gap_eV": {"exchanging atoms with F₂ molecules": {"HSE06": -2.93, "HISS": -3.23, "r²SCAN": -3.07}, "from HF, giving off 1/2 H₂": {"HSE06": -0.02, "HISS": -0.19, "r²SCAN": -0.25}}, "effect on the gap of Si₀.₅Ge₀.₅": {"bare, it is neutral across the gap; with the passivant, it has a deep level in the gap": ["HSE06", "HISS", "TASK", "r²SCAN"]}, "lowest_held_charges_as_the_Fermi_level_rises_through_that_gap": {"bare": {"HSE06": ["0"], "HISS": ["0"], "TASK": ["0"], "r²SCAN": ["0"]}, "passivated": {"HSE06": ["+1", "−1"], "HISS": ["+1", "0", "−1"], "TASK": ["+1", "0", "−1"], "r²SCAN": ["+1", "0", "−1"]}}, "charge_transition_levels_eV": {"bare": {"0/−1, which are never the lowest together in HSE06": {"HSE06": 3.38, "HISS": 3.79, "TASK": 3.55, "r²SCAN": 3.1}, "0/−2": {"HSE06": 2.28, "HISS": 2.68, "TASK": 2.4, "r²SCAN": 2.01}, "−1/−2, which are never the lowest together in HSE06": {"HSE06": 1.18, "HISS": 1.56, "TASK": 1.25, "r²SCAN": 0.92}}, "passivated": {"+1/0, which are never the lowest together in HSE06": {"HSE06": 0.52, "HISS": 0.7, "TASK": 0.04, "r²SCAN": 0.26}, "+1/−1": {"HSE06": 0.5, "HISS": 0.74, "TASK": 0.23, "r²SCAN": 0.28}, "0/−1, which are never the lowest together in HSE06": {"HSE06": 0.49, "HISS": 0.79, "TASK": 0.42, "r²SCAN": 0.31}}}, "agreement_of_the_functionals": {"spread_of_the_binding_energy_at_mid-gap": "0.21 eV, or 6% of HSE06's binding energy", "all_give_the_reaction_with_the_elements_one_sign": true}, "bare_at_mid-gap_in_HSE06": [{"charge": "0", "net_spin_moment_mu_B": 0, "atoms": [{"atom": "Si105", "bonds_angstrom": {"O150": 1.642, "O209": 1.643, "Ge102": 2.418, "Si103": 2.429}, "bond_angles_degrees": [104.7, 105.6, 106.4, 107.1, 114.8, 117.4], "iao_charge": 1.05, "iao_charge_in_the_clean_stack": 1.49}, {"atom": "Si103", "bonds_angstrom": {"O201": 1.666, "Si96": 2.388, "Si105": 2.429, "Ge95": 2.483}, "bond_angles_degrees": [103.3, 104.2, 109.4, 110.6, 113.0, 116.1], "iao_charge": 0.53, "iao_charge_in_the_clean_stack": 1.09}], "distances_across_the_defect_angstrom": {"Si105–Si103": 2.43}, "new_bonds_angstrom": {"Si103–Si105": 2.43}, "largest_move_of_a_host_atom_angstrom": {"within 5 Å": 0.45, "beyond": 0.17}, "included_correction_for_periodic_images_eV": 0.0}], "passivated_in_HSE06": [{"charge": "+1", "net_spin_moment_mu_B": 0, "atoms": [{"atom": "F213", "bonds_angstrom": {"Si105": 1.736, "Si103": 1.814}, "bond_angles_degrees": [162.8], "iao_charge": -0.46}, {"atom": "Si105", "bonds_angstrom": {"O150": 1.598, "O209": 1.609, "F213": 1.736, "Ge102": 2.398}, "bond_angles_degrees": [97.2, 99.2, 101.0, 110.5, 113.8, 128.1], "iao_charge": 1.47, "iao_charge_in_the_clean_stack": 1.49}, {"atom": "Si103", "bonds_angstrom": {"O201": 1.621, "F213": 1.814, "Si96": 2.347, "Ge95": 2.439}, "bond_angles_degrees": [94.5, 96.1, 111.2, 111.7, 113.1, 126.0], "iao_charge": 0.99, "iao_charge_in_the_clean_stack": 1.09}], "distances_across_the_defect_angstrom": {"Si105–Si103": 3.51}, "new_bonds_angstrom": {"Si103–F213": 1.81, "Si105–F213": 1.74}, "largest_move_of_a_host_atom_angstrom": {"within 5 Å": 0.19, "beyond": 0.06}, "included_correction_for_periodic_images_eV": 0.07, "near_atoms_angstrom": {"Si105": [0.07, 0.33, -0.25], "O150": [-0.8, -0.23, 0.97], "O209": [0.98, 1.57, 0.24], "F213": [-1.13, 1.21, -1.14], "Ge102": [0.99, -0.88, -2.1], "Si119": [-2.21, -0.83, 1.52], "O158": [3.12, 0.18, 0.17], "Si113": [2.59, 1.68, 0.48], "H106": [1.95, -1.93, -1.52], "O186": [-1.77, 2.93, 1.51], "Si103": [-1.96, 2.41, -2.23], "O201": [-2.44, 3.37, -1.02], "O174": [2.13, 0.45, 3.92], "O178": [0.99, -4.36, 0.96], "Si123": [-2.29, 4.05, 0.46], "Ge95": [-3.34, 0.78, -3.41], "O155": [4.46, -2.01, 0.27], "Si96": [-0.41, 3.48, -3.63], "O205": [0.91, -3.73, 3.52]}}, {"charge": "0", "net_spin_moment_mu_B": 1, "atoms": [{"atom": "F213", "bonds_angstrom": {"Si105": 1.591}, "iao_charge": -0.54}, {"atom": "Si105", "bonds_angstrom": {"F213": 1.591, "O150": 1.606, "O209": 1.637, "Ge102": 2.408}, "bond_angles_degrees": [103.8, 106.0, 106.8, 108.4, 109.7, 121.8], "iao_charge": 1.54, "iao_charge_in_the_clean_stack": 1.49}, {"atom": "Si103", "bonds_angstrom": {"O201": 1.655, "Si96": 2.343, "Ge95": 2.444}, "bond_angles_degrees": [108.6, 108.9, 118.5], "iao_charge": 0.55, "iao_charge_in_the_clean_stack": 1.09}], "distances_across_the_defect_angstrom": {"Si105–Si103": 3.92}, "new_bonds_angstrom": {"Si105–F213": 1.59}, "largest_move_of_a_host_atom_angstrom": {"within 5 Å": 0.89, "beyond": 0.12}, "hirshfeld_spins": {"Si103": 0.53}, "hyperfine_couplings_MHz": [{"atom": "Si103", "isotope": "Si-29", "isotropic": -375.9, "principal_values": [-502.1, -314.7, -310.9]}, {"atom": "Si87", "isotope": "Si-29", "isotropic": -32.7, "principal_values": [-42.8, -28.2, -27.1]}, {"atom": "Si96", "isotope": "Si-29", "isotropic": -28.1, "principal_values": [-39.8, -23.6, -20.8]}, {"atom": "O201", "isotope": "O-17", "isotropic": -11.1, "principal_values": [-30.9, -1.5, -0.8]}], "localised_orbitals": [{"eV": -0.57, "spin": "up", "filling": 1.0, "share_on_the_near_atoms": 0.35, "largest_shares": {"Si103": 0.2, "Ge84": 0.04, "Ge95": 0.04, "Si96": 0.04}}, {"eV": 1.02, "spin": "down", "filling": 0.0, "share_on_the_near_atoms": 0.6, "largest_shares": {"Si103": 0.35, "Si96": 0.07, "Ge95": 0.06, "Ge84": 0.06}}], "included_correction_for_periodic_images_eV": 0.0}, {"charge": "−1", "net_spin_moment_mu_B": 0, "atoms": [{"atom": "F213", "bonds_angstrom": {"Si105": 1.604}, "iao_charge": -0.56}, {"atom": "Si105", "bonds_angstrom": {"F213": 1.604, "O150": 1.608, "O209": 1.637, "Ge102": 2.395}, "bond_angles_degrees": [101.4, 103.1, 106.9, 107.4, 110.5, 125.8], "iao_charge": 1.51, "iao_charge_in_the_clean_stack": 1.49}, {"atom": "Si103", "bonds_angstrom": {"O201": 1.715, "Si96": 2.388, "Ge95": 2.504}, "bond_angles_degrees": [96.4, 99.6, 109.6], "iao_charge": 0.28, "iao_charge_in_the_clean_stack": 1.09}], "distances_across_the_defect_angstrom": {"Si105–Si103": 3.48}, "new_bonds_angstrom": {"Si105–F213": 1.6}, "largest_move_of_a_host_atom_angstrom": {"within 5 Å": 0.83, "beyond": 0.51}, "localised_orbitals": [{"eV": 0.12, "spin": "both", "filling": 1.0, "share_on_the_near_atoms": 0.68, "largest_shares": {"Si103": 0.37, "Si96": 0.08, "Ge95": 0.07, "Ge84": 0.06}}], "included_correction_for_periodic_images_eV": 0.02}], "higher_forms_with_the_passivant": {"charge +1": {"r²SCAN": [{"eV_higher": 0.35, "net_spin_moment_mu_B": 0, "new_bonds_angstrom": {"Ge102–F213": 2.05, "Si103–Si105": 2.43, "Si105–F213": 1.67}, "broken_bonds_angstrom": {"Ge102–Si105": 3.54}}, {"eV_higher": 0.54, "net_spin_moment_mu_B": 0, "new_bonds_angstrom": {"Si103–Si105": 2.4, "Si103–F213": 1.66}, "broken_bonds_angstrom": {"Ge95–Si103": 3.64}}, {"eV_higher": 0.6, "net_spin_moment_mu_B": 0, "new_bonds_angstrom": {"Si103–F213": 1.65, "Si105–H106": 1.47}, "broken_bonds_angstrom": {"Ge102–H106": 3.32}}]}, "charge 0": {"r²SCAN": [{"eV_higher": 0.09, "net_spin_moment_mu_B": 1, "new_bonds_angstrom": {"Si105–F213": 1.6}}, {"eV_higher": 0.31, "net_spin_moment_mu_B": 1, "new_bonds_angstrom": {"Si105–F213": 1.59}}, {"eV_higher": 0.35, "net_spin_moment_mu_B": 1, "new_bonds_angstrom": {"Si105–F213": 1.62}}, {"eV_higher": 0.47, "net_spin_moment_mu_B": 1, "new_bonds_angstrom": {"Si103–Si105": 2.4, "Si105–F213": 1.6}, "broken_bonds_angstrom": {"Ge102–Si105": 3.92}}, {"eV_higher": 0.55, "net_spin_moment_mu_B": 1, "new_bonds_angstrom": {"Si103–F213": 1.61}}]}, "charge −1": {"HSE06": [{"eV_higher": 0.05, "net_spin_moment_mu_B": 0, "new_bonds_angstrom": {"Si103–Si105": 2.44, "Si105–F213": 1.81}}], "r²SCAN": [{"eV_higher": 0.27, "net_spin_moment_mu_B": 0, "new_bonds_angstrom": {"Si105–F213": 1.59}}]}}, "run_times": ["r²SCAN relaxation in our DFT code, 30 runs (212 to 213 atoms): 49 to 928 s each on 16 vCPUs (AMD EPYC, AMD EPYC 9755, AMD EPYC 9R45, Intel Xeon, Intel Xeon 6975P-C).", "search of the defect's forms with the learned potential PET-MAD, 6 runs (211 to 213 atoms): 194 to 301 s each on 16 vCPUs (AMD EPYC).", "r²SCAN single point with a search for lower states in our DFT code, 4 runs (212 to 213 atoms): 142 to 383 s each on 16 vCPUs (AMD EPYC, Intel Xeon).", "r²SCAN rough single points on the proposed forms in our DFT code, 11 runs (211 to 213 atoms): 73 to 260 s each on 16 vCPUs (AMD EPYC, AMD EPYC 9755, Intel Xeon, Intel Xeon 6975P-C, Intel Xeon Platinum 8259CL).", "r²SCAN relaxation in our DFT code, 40 runs (211 to 212 atoms): 10 to 25 s each on one H100.", "relaxations with a learned potential, and not DFT, 18 runs (211 to 213 atoms): 2 to 14 s each on one shared H100.", "r²SCAN single point with a search for lower states in our DFT code, 7 runs (211 to 213 atoms): 11 to 13 s each on one H100.", "HSE06 relaxation in our DFT code, 6 runs (212 to 213 atoms): 252 to 2,204 s each on 16 vCPUs (AMD EPYC, Intel Xeon).", "HSE06 single point with a search for lower states in our DFT code, 8 runs (211 to 213 atoms): 33 to 38 s each on one H100.", "HSE06 relaxation in our DFT code, 7 runs (211 to 212 atoms): 14 to 28 s each on one H100.", "HISS single point with a search for lower states in our DFT code, 6 runs (211 to 212 atoms): 48 to 49 s each on one H100.", "HISS single point with a search for lower states in our DFT code (212 atoms): 56 s on one H200.", "TASK single point with a search for lower states in our DFT code, 6 runs (211 to 212 atoms): 11 to 14 s each on one H100.", "TASK single point with a search for lower states in our DFT code (212 atoms): 108 s on 16 vCPUs (AMD EPYC).", "HSE06 single point with a search for lower states in our DFT code, 2 runs (213 atoms): 940 to 1,132 s each on 32 vCPUs (AMD EPYC 9755)."]}